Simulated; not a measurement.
{"material": "amorphous Zr₉₁La₉ oxide", "nominal_atomic_percent": {"La": 3.05, "O": 66.16, "Zr": 30.8}, "how_its_cells_were_made": "The learned potential PET-MAD-S 1.6 cooled 6 melts of about 100 atoms (starting temperature 3700 to 4300 K) at 82 to 250 K/ps, with its pressure corrected to DFT's, to 45% of their starting temperature, and then to 300 K in a few ps. VASP, in r²SCAN+rVV10 without spin, then relaxed each glass's atoms and volume at 0 K. Springs kept the hot anions from pairing. So fast a quench leaves more disorder than a real glass has, and the composition may really crystallise or unmix.", "cell": "Number 1 of 6. One cell's values scatter about the glass's.", "atoms_in_the_cell": {"La": 4, "O": 68, "Zr": 31}, "structure": {"method": "A learned potential's quench, last relaxed in r²SCAN+rVV10 by our DFT code.", "cubic_cell_side_angstrom": 10.917, "positions_angstrom": {"La": [[4.28, 6.08, 9.75], [0.26, 4.84, 6.95], [1.0, 8.16, 0.67], [4.56, 10.18, 9.76]], "O": [[6.87, 10.08, 0.5], [10.71, 2.12, 6.95], [9.23, 5.95, 7.86], [7.16, 6.2, 9.42], [5.2, 1.2, 5.35], [0.67, 3.9, 4.51], [6.38, 6.22, 3.56], [10.78, 1.92, 2.9], [9.33, 5.42, 10.83], [4.98, 8.11, 10.64], [7.44, 8.56, 2.92], [10.61, 2.34, 0.06], [1.21, 9.05, 6.53], [2.57, 7.03, 4.53], [5.88, 3.68, 3.95], [3.37, 2.5, 4.08], [4.55, 2.32, 7.88], [9.16, 4.07, 5.72], [4.17, 5.08, 5.18], [10.01, 10.16, 7.02], [9.26, 0.51, 4.58], [2.13, 0.84, 2.27], [10.31, 9.16, 3.99], [1.67, 9.19, 2.72], [2.0, 6.15, 10.82], [4.51, 9.84, 2.21], [0.29, 6.56, 5.5], [0.25, 4.23, 1.86], [0.93, 0.8, 4.88], [8.36, 2.69, 3.72], [8.87, 6.89, 4.31], [9.46, 8.24, 0.6], [0.57, 3.74, 9.01], [8.31, 8.96, 9.24], [5.98, 10.78, 7.97], [0.07, 10.5, 0.87], [2.87, 0.37, 7.28], [7.63, 2.99, 0.78], [8.51, 4.91, 2.44], [3.93, 8.73, 7.64], [3.49, 10.32, 4.66], [6.41, 3.48, 6.66], [6.35, 0.55, 3.11], [2.28, 9.38, 9.94], [2.45, 6.47, 7.73], [5.93, 3.96, 9.61], [8.74, 0.78, 1.44], [5.14, 4.67, 1.01], [5.18, 5.93, 7.65], [7.07, 6.03, 5.91], [8.29, 3.34, 8.63], [7.14, 6.77, 1.02], [4.33, 7.21, 2.35], [5.89, 1.43, 10.22], [8.76, 0.57, 9.35], [6.75, 9.98, 5.58], [2.53, 3.41, 6.68], [2.23, 2.92, 0.87], [8.33, 8.32, 6.48], [3.07, 3.92, 9.68], [4.81, 1.91, 1.64], [7.86, 1.22, 6.83], [4.93, 8.21, 5.23], [2.65, 4.84, 2.82], [0.88, 1.01, 8.97], [0.14, 7.69, 9.15], [10.91, 6.83, 2.4], [3.22, 1.24, 10.18]], "Zr": [[7.25, 4.92, 0.14], [9.42, 3.04, 1.8], [4.49, 2.9, 10.82], [1.77, 2.9, 2.92], [4.72, 5.17, 3.04], [7.26, 5.12, 7.66], [7.06, 7.86, 4.85], [0.28, 10.73, 3.16], [9.11, 7.04, 9.54], [3.37, 8.6, 3.54], [9.94, 2.2, 8.95], [0.9, 0.22, 6.77], [7.64, 4.67, 4.37], [10.21, 8.3, 5.7], [4.46, 3.16, 5.83], [8.9, 10.15, 0.04], [8.83, 7.0, 2.29], [1.85, 8.32, 8.27], [8.06, 10.1, 7.53], [5.87, 8.35, 1.5], [6.56, 2.07, 8.27], [1.4, 1.02, 0.2], [4.29, 0.8, 3.32], [1.06, 5.83, 3.72], [1.12, 4.41, 10.88], [4.68, 10.19, 6.32], [10.1, 2.38, 4.96], [2.57, 2.37, 8.33], [7.35, 0.95, 4.8], [3.94, 6.7, 6.32], [6.76, 1.12, 1.2]]}}, "density": {"method": "The volume that VASP's r²SCAN+rVV10 gave after the learned potential's quench.", "known_error": "It was 4% from the measured density (root mean square) in 45 oxide glasses and dense films.", "g_per_cm3": 5.71}, "thermal_conductivity": {"method": "Calculated by the harmonic theory of Allen and Feldman, in r²SCAN+rVV10 without spin, by our plane-wave PAW DFT code. That relaxed the cell's atoms again at its volume, to 0.003 eV/Å, and found its force constants by perturbation theory, at 500 eV and Γ. They were interpolated to 4×4×4 wavevectors, with the long-ranged forces of the Born charges. A mode's diffusivity sums its couplings to the others by the heat flux, and we gave that sum's delta function a Gaussian's standard deviation of 1.1 meV, which is four spacings of the lower half of the modes. The modes have Bose–Einstein statistics, and the structure is frozen at every temperature. Anharmonicity, the long free paths of sound waves, any electrons' heat and a film's interfaces are left out.", "known_error": "It usually reads low, and it failed its check on films. For about 55 bulk oxide glasses at room temperature, it gave a median 0.8 of the measured value, and 0.65 to 1.1 for eight in ten. About a quarter of those were measured as diffusivities, which we multiplied by our own heat capacities. For 19 oxide and nitride films the median was 0.8 too, but that range was 0.5 to 1.6, and it predicted the changes between one laboratory's films no better than assuming none. In–Zn and In–Ga–Zn oxides read 0.45 to 0.75, and no oxide of Hf or Zr could be checked. Other temperatures are nearly unchecked, and the cold values can be much lower still, as Si₃N₄'s was at 100 K.", "at_300_k_w_per_m_k": 1.01, "along_x_y_and_z_at_300_k_w_per_m_k": [1.02, 1.02, 0.979], "by_temperature_w_per_m_k": {"100 K": 0.492, "150 K": 0.699, "200 K": 0.842, "250 K": 0.94, "300 K": 1.01, "400 K": 1.09, "500 K": 1.13, "600 K": 1.16}}, "dielectric_response": {"method": "Perturbation theory in r²SCAN+rVV10 by our DFT code, on a shifted 2×2×2 mesh, with the ions' part from the harmonic modes at Γ. One soft mode can dominate that part in a cell.", "known_error": "These weren't themselves checked against measurements. In 356 oxide cells both constants were a median 2% above those of a method in VASP, whose static constant erred by about 25% against measured oxides. That one was 1.6 to 1.8 times too high for five of nine films with much La or Zr, and only 0.4 to 0.6 of the four highest measured constants, those of Nb₂O₅, SrTa₂O₆, LaLuO₃ and a bismuth borate.", "electronic_dielectric_constant": 4.76, "static_dielectric_constant": 26.0, "mean_born_charges_e": {"La": 4.39, "O": -2.61, "Zr": 5.16}}, "notes_on_the_results": {"remarks": ["2 of the 6 melts showed Bragg peaks at first, and ended amorphous only when cooled again, faster."]}, "run_times": ["r²SCAN+rVV10 relaxation, perturbation theory with a field and Allen–Feldman sums in our DFT code (103 atoms): 638 s on 16 vCPUs (AMD EPYC)."]}